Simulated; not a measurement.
{"formula": "La2Nb2N5", "space_group": "C2/m", "property": "relaxed structure and formation energy", "method": {"name": "r²SCAN", "program": "dft", "known_error": "On compounds other than oxides and halides in our tests, it missed measured formation enthalpies by 0.06 eV per atom and volumes by 1.6% on average. Its competing phases and elements may have used any of our builds. Put on one zero, their energies agreed within 0.13 meV per atom in nine of ten, but about one magnetic run in fifty ended in another state."}, "notes": ["A learned potential took the relaxation's first steps, and DFT finished it. No distortion of lower symmetry was looked for, except any that an order of spins or orbitals brings, so the crystal may be unstable against one.", "The hull is built from a list of measured and predicted phases of these elements, in the same method. Most of those were relaxed by a learned potential and then loosely by DFT, which in a few left the potential's cell as it was.", "In our tests the cohesive energies of 22 transition metals missed by 0.4 eV per atom on average, and a compound carries its elements' errors in proportion.", "The states at the Fermi level are averaged over about 0.1 eV.", "A label such as N1 counts that element's sites, in the structure's order.", "The formation energy is relative to double hcp La, bcc Nb and N₂ molecules.", "Our list of phases has no other structure of this formula, so none was compared."], "values": {"formation_energy_eV_per_atom": -1.444, "energy_above_hull_meV_per_atom": 40, "cohesive_energy_eV_per_atom": 6.41, "band_gap_eV": 0.0, "states_at_fermi_level_per_eV_per_atom": 0.17, "unenhanced_sommerfeld_coefficient_mJ_per_K2_per_mol_of_atoms": 0.4, "density_g_per_cm3": 6.73, "volume_Å3_per_atom": 14.64, "magnetic_order": "none", "dimensions_of_bonding": 3, "is_polar": false, "nearest_neighbours_Å": {"Nb–N": 1.88, "La–N": 2.49}, "neighbours": {"La": "8 N (7 at 2.49 to 2.83 and 1 at 3.19 Å), 7 Nb at 3.40 to 3.73 Å and 4 La (1 at 3.61, 1 at 3.70 and 2 at 3.84 Å)", "Nb": "5 N at 1.88 to 2.14 Å, 2 Nb at 2.97 Å and 7 La at 3.40 to 3.73 Å", "N1": "2 Nb at 2.12 Å (180° apart) and 4 La at 2.83 Å", "N2": "1 Nb at 1.88 Å and 3 La (2 at 2.49 and 1 at 2.52 Å)", "N3": "3 Nb (1 at 2.07 and 2 at 2.14 Å) and 3 La (1 at 2.68, 1 at 2.76 and 1 at 3.19 Å)"}, "lowest_mixture_of_other_formulas": [{"formula": "La3Nb2N6", "space_group": "I4/mmm", "share_of_atoms": 0.815, "formation_energy_eV_per_atom": -1.561, "structure_is_from": "the Materials Project"}, {"formula": "Nb3N5", "space_group": "Cmcm", "share_of_atoms": 0.127, "formation_energy_eV_per_atom": -1.075, "structure_is_from": "the Materials Project"}, {"formula": "Nb5N6", "space_group": "P6_3/mcm", "share_of_atoms": 0.058, "formation_energy_eV_per_atom": -1.285, "structure_is_from": "the Materials Project"}], "energy_above_that_mixture_meV_per_atom": 40}, "structure": {"cell": {"a": 11.449, "b": 4.271, "c": 5.783, "beta": 111.31}, "sites": [["La", "4i", 0.3954, 0, 0.6696], ["Nb", "4i", 0.1564, 0, 0.8875], ["N", "2a", 0, 0, 0], ["N", "4i", 0.1615, 0, 0.5656], ["N", "4i", 0.3473, 0, 0.0899]], "relaxed_in": "r²SCAN", "before_relaxation": {"source": "a calculated one from the Alexandria database", "space_group": "C2/m", "cell": {"a": 11.523, "b": 4.296, "c": 5.807, "beta": 111.66}, "sites": [["La", "4i", 0.3946, 0, 0.6698], ["Nb", "4i", 0.1567, 0, 0.8874], ["N", "2a", 0, 0, 0], ["N", "4i", 0.1623, 0, 0.562], ["N", "4i", 0.349, 0, 0.093]]}}, "notes_on_the_results": {"notes": ["Through its 8 N, La shares a face with 1 La, edges with 5 La and 7 Nb, and corners with 4 La and 2 Nb. Through its 5 N, Nb shares edges with 7 La and 2 Nb, and corners with 2 La and 3 Nb (Nb–N–Nb 172 to 180°).", "No lower state came from starting with parallel spins."]}, "run_times": {"relaxation_and_ground_state": ["The learned potential PET-MAD, first guess at the structure, which DFT may not use (9 atoms): 6 s on 4 vCPUs (AMD EPYC).", "r²SCAN single point, 2 runs (9 atoms): 7 s (270 k-points, light settings) and 11 s (72 k-points, spin-polarised) on 4 vCPUs (AMD EPYC).", "r²SCAN single point, 3 runs (9 atoms): from 5 s (270 k-points, spin-polarised, light settings) to 11 s (720 k-points) on 16 vCPUs (AMD EPYC), summing to 24 s.", "r²SCAN relaxation (9 atoms, 315 k-points, 8 steps): 11 s on 16 vCPUs (AMD EPYC).", "r²SCAN single point with band energies (9 atoms, 360 k-points, bands at 468 k-points): 13 s on 16 vCPUs (AMD EPYC).", "Together these used 14 vCPU-minutes."]}}